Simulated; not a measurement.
{"formula": "La2Ir4ZnSb3", "space_group": "P-4m2", "property": "relaxed structure and formation energy", "method": {"name": "r²SCAN", "program": "our DFT code", "known_error": "On compounds other than oxides and halides in our tests, it missed measured formation enthalpies by 0.06 eV per atom and volumes by 1.6% on average. Its competing phases and elements may have used any of our builds. Put on one zero, their energies agreed within 0.13 meV per atom in nine of ten, but about one magnetic run in fifty ended in another state."}, "notes": ["A learned potential took the relaxation's first steps, and DFT finished it. No distortion of lower symmetry was looked for, except any that an order of spins or orbitals brings, so the crystal may be unstable against one.", "The values with spin–orbit coupling rest on a further run, with no atom moved. All the others leave it out. In our tests on six compounds, our DFT code and VASP differed by 0.01 eV per atom on average in the coupling's effect on the formation energy.", "The hull is built from a list of measured and predicted phases of these elements, in the same method. Most of those were relaxed by a learned potential and then loosely by DFT, which in a few left the potential's cell as it was.", "In our tests the cohesive energies of 22 transition metals missed by 0.4 eV per atom on average, and a compound carries its elements' errors in proportion.", "The states at the Fermi level are averaged over about 0.1 eV.", "A label such as Ir1 counts that element's sites, in the structure's order.", "Our list of phases has no other structure of this formula, so none was compared."], "structure": {"cell": {"a": 4.379, "c": 10.915}, "sites": [["La", "2g", 0, 0.5, 0.2599], ["Ir", "1a", 0, 0, 0], ["Ir", "1b", 0.5, 0.5, 0], ["Ir", "2g", 0, 0.5, 0.6293], ["Zn", "1c", 0.5, 0.5, 0.5], ["Sb", "1d", 0, 0, 0.5], ["Sb", "2g", 0, 0.5, 0.8639]], "relaxed_in": "r²SCAN", "before_relaxation": {"source": "a calculated one from the Alexandria database", "space_group": "P-4m2", "cell": {"a": 4.4, "c": 11.007}, "sites": [["La", "2g", 0, 0.5, 0.2601], ["Ir", "1a", 0, 0, 0], ["Ir", "1b", 0.5, 0.5, 0], ["Ir", "2g", 0, 0.5, 0.6304], ["Zn", "1c", 0.5, 0.5, 0.5], ["Sb", "1d", 0, 0, 0.5], ["Sb", "2g", 0, 0.5, 0.8638]]}}, "values": {"formation_energy_eV_per_atom": -0.737, "energy_above_hull_meV_per_atom": 13, "cohesive_energy_eV_per_atom": 5.28, "band_gap_eV": 0.0, "states_at_fermi_level_per_eV_per_atom": 0.42, "unenhanced_sommerfeld_coefficient_mJ_per_K2_per_mol_of_atoms": 0.98, "density_g_per_cm3": 11.72, "volume_Å3_per_atom": 20.93, "magnetic_order": "none", "formation_energy_with_spin_orbit_eV_per_atom": -0.718, "band_gap_with_spin_orbit_eV": 0.0, "states_at_fermi_level_with_spin_orbit_per_eV_per_atom": 0.44, "dimensions_of_bonding": 3, "is_polar": false, "nearest_neighbours_Å": {"Ir–Sb": 2.56, "Ir–Zn": 2.6, "La–Ir": 3.32}, "neighbours": {"La": "8 Ir (4 at 3.32 and 4 at 3.58 Å), 6 Sb (4 at 3.38 and 2 at 3.41 Å) and 2 Zn at 3.41 Å", "Ir1 and Ir2": "4 Sb at 2.65 Å, 4 Ir at 3.10 Å and 4 La at 3.58 Å", "Ir3": "3 Sb (1 at 2.56 and 2 at 2.60 Å), 2 Zn at 2.60 Å and 4 La at 3.32 Å", "Zn": "4 Ir at 2.60 Å, 4 Sb at 3.10 Å and 4 La at 3.41 Å [distorted cuboctahedron]", "Sb1": "4 Ir at 2.60 Å, 4 Zn at 3.10 Å and 4 La at 3.41 Å [distorted cuboctahedron]", "Sb2": "5 Ir (1 at 2.56 and 4 at 2.65 Å) and 4 La at 3.38 Å"}, "lowest_mixture_of_other_formulas": [{"formula": "La2Ir3Sb4", "space_group": "Pnma", "share_of_atoms": 0.6, "formation_energy_eV_per_atom": -0.86, "structure_is_from": "the Materials Project"}, {"formula": "LaIr4Zn", "space_group": "P-6m2", "share_of_atoms": 0.2, "formation_energy_eV_per_atom": -0.501, "structure_is_by_analogy": true}, {"formula": "IrZn", "space_group": "C2/m", "share_of_atoms": 0.133, "formation_energy_eV_per_atom": -0.24, "structure_is_from": "OQMD"}, {"formula": "LaSb", "space_group": "Fm-3m", "share_of_atoms": 0.067, "formation_energy_eV_per_atom": -1.534, "structure_is_from": "the Materials Project"}], "energy_above_that_mixture_meV_per_atom": 13}, "notes_on_the_results": {"notes": ["The formation energy is relative to double hcp La, fcc Ir, hcp Zn and rhombohedral Sb.", "No lower state came from starting with parallel spins."]}, "run_times": {"relaxation_and_ground_state": ["The learned potential PET-MAD, first guess at the structure, which DFT may not use (10 atoms): 18 s on 4 vCPUs (AMD EPYC).", "Our DFT code, r²SCAN single point, 5 runs (10 atoms): from 10 s (144 k-points, light settings) to 32 s (144 k-points, spin-polarised, light settings) on 4 vCPUs (AMD EPYC), summing to 1.8 min.", "Our DFT code, r²SCAN relaxation (10 atoms, 196 k-points, 6 steps): 15 s on 16 vCPUs (AMD EPYC).", "Our DFT code, r²SCAN single point with band energies (10 atoms, 256 k-points, bands at 121 k-points): 16 s on 16 vCPUs (AMD EPYC).", "Our DFT code, r²SCAN single point with density of states (10 atoms, 147 k-points, 1,176-point k-mesh for the density of states): 19 s on 16 vCPUs (AMD EPYC).", "Our DFT code, r²SCAN+SOC single point with density of states (10 atoms, 147 k-points, 1,176-point k-mesh for the density of states): 39 s on 16 vCPUs (AMD EPYC).", "Together these used 32 vCPU-minutes."]}}